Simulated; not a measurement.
{"series": "Al in place of the Si on the dangling bonds in a stack of SiO₂ on the polar faces of 4H-SiC", "what_changes": "the site", "about": "These values are gathered from the members' own records, and the series may have further members that aren't given here. A pair of members is compared in the methods that have both. The methods disagree on it if two put it in opposite orders, each by more than any stated margin, and it's otherwise too close to tell if one is within that margin. Signs are counted likewise. A percentage is null where the mean size is within the margin. Agreement between methods doesn't show that they're right.", "quantities": [{"quantity": "the energy that passivation takes up, in eV, with atoms exchanged with their elements and the Fermi level at mid-gap in 4H-SiC", "methods_and_checks": ["Plane-wave PAW DFT, with waves that fade out about a cutoff of 510 eV and end at 561, the one k-point (¼, ¼, ¼) and 0.01 eV of Gaussian smearing. The meta-GGA r²SCAN and the screened hybrid HSE06 each relaxed all the atoms, at a fixed lattice. The learned potential PET-MAD proposed the forms. Each defect is in its lowest held charge, and a group such as OH is whole unless a note says otherwise. A layer's band edges are calculated apart, in the same functional on a k-mesh, and lined up by the potential at its inner atoms. They are the bulk material's, and lack a thin layer's confinement, though a monolayer's are those of the lone sheet. A crystal's have r²SCAN's shift from spin–orbit coupling, which nothing else has, and a glass's lie in the tails of its bands. Against 10 measured activation energies of H₂'s reaction with dangling bonds and of the H's loss, with zero-point terms, HSE06 was 0.35 eV off on average (16% of their size). That missed our marks, but beat predicting no change between like cases. The others' mean misses were: HISS 0.36 eV (17%), r²SCAN 0.39 eV (18%). At the Si and Ge of a channel, its barriers counted from H₂ in the gas were on average 0.33 eV too low (21%), and its energies to free an H atom 0.48 eV too high (18%). Some of the measured barriers count from H₂ dissolved in the oxide, which could move that first error by 0.1 eV (6%) either way. Those are all in Si, SiGe, SiC or SiO₂, and no other material's, passivant's or step's energy was checked. r²SCAN's anharmonic X–H stretches were on average 2.6% from 12 measured ones, some of them on free surfaces. That failed our check, as it did no better between like cases than predicting no change. Against 10 measured levels of dangling bonds at Si and SiC under SiO₂, HSE06 was 0.58 eV off on average (28% of the gap). That failed our check, as it did no better between like cases than predicting no change. On Si its +1/0 levels were on average 0.31 eV too low (28%), and its 0/−1 levels 0.13 eV too high (12%). On SiC those of a C adatom over a second-layer C, which may not be the measured centre, were 2.01 eV too high (62%). On the hollow site, which was tried afterwards, its +1/0 level was 0.43 eV too low (13%), and its 0/−1 level 0.92 eV too high (28%). Against 46 measured levels of main-group defects in bulk crystals, placed in the middle of such stacks' channels, HSE06 gave a value for 43, and was 0.13 eV off on average (7% of the gap). That missed our marks, but beat predicting no change between like cases. Against 24 measured levels of transition metals placed likewise, HSE06 was 0.18 eV off on average (13% of the gap). That passed our check. Against 9 measured levels in insulators, which are less surely assigned, HSE06 gave a value for 7, and was 0.54 eV off on average (8% of the insulator's calculated gap), mostly too low. That missed our marks, but beat predicting no change between like cases. Against 36 measured valence offsets at insulators, HSE06 was 0.73 eV off on average (36% of their size), mostly too low. That missed our marks, but beat predicting no change between like cases. HSE06's isotropic hyperfine couplings were a median of 22% from 9 measured ones. That missed our marks, but beat predicting no change between like cases. For SiO₂ on the polar faces of 4H-SiC, the HSE06 barrier for holes from 4H-SiC into amorphous SiO₂, at its (0001) face, is 0.64 eV (23%) under the median of 4 laboratories' measurements, which span 1.1 eV. For SiO₂ on the polar faces of 4H-SiC, the HSE06 barrier for electrons from the valence edge of 4H-SiC into amorphous SiO₂, at its (0001) face, is 0.72 eV (12%) under one laboratory's measurement."], "members": [{"member": "a dangling bond on Si, backed by three C, at H183, 0.8 Å into the 4H-SiC from interface 1, the Si face, (0001), of 4H-SiC under SiO₂", "note": "At mid-gap HSE06 has the charge +1 when bare, and 0 with the passivant.", "HSE06": -0.87, "HISS": -0.94, "r²SCAN": -0.98}, {"member": "a dangling bond on Si, backed by three O, at H189, 4.6 Å into the amorphous SiO₂ from interface 1, the Si face, (0001), of 4H-SiC under SiO₂", "note": "At mid-gap HSE06 has the charge +1 when bare, and 0 with the passivant.", "HSE06": -1.28, "HISS": -1.28, "r²SCAN": -1.55}], "agreement": {"margin": 0.05, "all methods": {"on_each_member's_sign": {"agree": 2, "disagree": 0}, "on_each_pair's_order": {"agree": 1, "disagree": 0}}, "HISS against HSE06": {"on_each_member's_sign": {"agree": 2, "disagree": 0}, "on_each_pair's_order": {"agree": 1, "disagree": 0}, "mean_difference": -0.035, "mean_absolute_difference_as_percent_of_the_mean_size": 3.3, "mean_absolute_difference_in_changes_between_members_as_percent_of_their_mean_size": 17.1}, "r²SCAN against HSE06": {"on_each_member's_sign": {"agree": 2, "disagree": 0}, "on_each_pair's_order": {"agree": 1, "disagree": 0}, "mean_difference": -0.19, "mean_absolute_difference_as_percent_of_the_mean_size": 17.7, "mean_absolute_difference_in_changes_between_members_as_percent_of_their_mean_size": 39.0}}}]}